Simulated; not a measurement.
{"step": "BF* + H* → HF* + B*", "face": "Ir(111)", "about": "Part of a network of reactions for the thermal atomic layer deposition of Ir on itself. The slab was cut from the crystal at rev-vdW-DF2's lattice (a = 3.859 Å), and is 11.1 Å thick, with its lowest 67% of atoms held. In rev-vdW-DF2's tests of this slab with Cl, CO and an adatom, a finer k-mesh than the energies' moved an energy of adsorption by up to 0.02 eV (1.0%), a wider cell (where the site was the same) by 0.05 eV (2.3%), and more held layers by 0.06 eV (2.9%), where the percentages are of those energies' mean size.", "method": "Plane-wave PAW DFT in our DFT code. rev-vdW-DF2 made the structures and vibrations, from starts that learned potentials proposed, and r²SCAN+rVV10, optB88-vdW and RPBE are single points on those structures. optB88-vdW is close kin to rev-vdW-DF2, so their agreement shows little, and RPBE has no dispersion, so it binds large fragments too weakly. A star marks what is adsorbed. Each fragment is alone in its cell on a clean face, where a film that grows is crowded and rough. Energies are electronic, with no zero-point energy unless they say so. The slab is Ir96, with its lowest 64 atoms held, in a cell of 1.03 nm² by 30 Å, with a dipole correction. Its k-mesh is 2×2 shifted for structures and 3×3 shifted for energies, which are extrapolated from a Gaussian smearing of 0.2 eV. Each energy had a search for lower electronic states. rev-vdW-DF2's also tested for a magnet, and the other methods have spin only where it found one. Wavenumbers are with the slab held still, so by the reduced mass the stretch of a bond to one of its atoms is too low, by up to about half where that atom is much the lighter. Reactants and products are each at their lowest found, and apart, from runs that aren't among those timed here. Atoms count as bonded within 1.22 times the sum of their covalent radii plus 0.1 Å, and hollows of different stacking aren't told apart.", "search": "The learned potential PET-MAD began 18 scans and 40 guesses with the bonds half made, and refined the lowest, which it also tried at 24 other places. Another learned potential climbed from 32 copies of the lowest tops. DFT tried 2 of the lowest paths, and a lower one may exist. Moves between sites and conformers are taken to be faster than the step. One calculator jumped between all these structures, which is the likely cause of any warning on its trajectory's energy.", "known_errors": ["Against 15 barriers of small molecules on Ru, Rh, Ir and NiAl, derived from measurements (three are those of functionals that match molecular beams, one of them RPBE), the mean absolute error was 0.41 eV (46% of the mean size) in rev-vdW-DF2, 0.50 (55%) in r²SCAN+rVV10, 0.35 (39%) in optB88-vdW and 0.16 (18%) in RPBE. On average rev-vdW-DF2 put the 7 from the gas 0.56 eV (77%) too low, the 5 splittings on the surface 0.29 eV (31%) too low and the 3 recombinations 0.28 eV (22%) too high. In rev-vdW-DF2, 29 differences between them of over 0.2 eV (0.87 on average) were 58% off, and 86% had the right sign. So rev-vdW-DF2 missed our pass mark (0.2 eV and 25%, with differences under 50% off and 85% right in sign). RPBE met it. Trends between faces are barely tested. No measured case had a halogen, a precursor or a large ligand, or was on Mo or a silicide.", "A random 162 steps were searched again on PET-MAD alone, about three times as hard and from another seed. In rev-vdW-DF2 its top was over 0.1 eV lower (about 14% of a typical barrier) in 24, and that much higher in 11. Only 10 of the lower ones were converged saddles that lead to the products, and those were at most 0.5 eV lower.", "As a test of the program alone, VASP made r²SCAN+rVV10 single points on the same structures for 1099 steps of smaller fragments without spin. Its barriers differed from our DFT code's by a mean 0.004 eV (0.6% of their mean size), and by at most 0.03."], "outcome": "The top is a saddle that was converged on DFT's forces, with a negative curvature along its mode. DFT relaxations from its two sides gave the structures before and after it. Those could stop at 0.05 eV/Å, so either may be a shelf and no true minimum. It's the highest point of a path of several stages, not all of which DFT followed.", "top_above_the_reactants_eV": {"rev-vdW-DF2": 2.23, "r²SCAN+rVV10": 2.35, "optB88-vdW": 2.3, "RPBE": 2.25, "range": "0.12 eV, 5% of their mean size (0.12 eV without RPBE)"}, "reaction_energy_eV": {"rev-vdW-DF2": 2.23, "r²SCAN+rVV10": 2.32, "optB88-vdW": 2.25, "RPBE": 2.09, "range": "0.23 eV, 10% of their mean size (0.09 eV without RPBE)", "signs": "agree"}, "rates": {"about": "By transition-state theory, at kT/h over the highest in free energy of the top and the two sides, with no tunnelling, diffusion or count of equivalent paths. Where two fragments meet, a constant is per site, and is to be multiplied by both coverages. The adsorbate's atoms vibrate harmonically on a rigid slab, with imaginary modes and those under 50 cm⁻¹ raised to that, which understates the entropy of what is loosely bound.", "°C": [200, 300, 400], "forward": {"rev-vdW-DF2_zero_point_change_to_the_top_eV": 0.0, "rev-vdW-DF2_prefactor_over_the_top_at_300_°C_per_s": "6.8e+12", "log10_rate_constant_per_s": {"rev-vdW-DF2": [-11.0, -6.8, -3.8], "r²SCAN+rVV10": [-12.2, -7.8, -4.7], "optB88-vdW": [-11.7, -7.4, -4.4], "RPBE": [-11.2, -7.0, -4.0], "range": [1.2, 1.0, 0.9], "range_without_RPBE": [1.2, 1.0, 0.9]}}, "backward": {"rev-vdW-DF2_zero_point_change_to_the_top_eV": -0.02, "rev-vdW-DF2_prefactor_over_the_top_at_300_°C_per_s": "1.8e+11", "log10_rate_constant_per_s": {"rev-vdW-DF2": [11.4, 11.4, 11.3], "r²SCAN+rVV10": [11.2, 11.2, 11.2], "optB88-vdW": [10.9, 10.9, 11.0], "RPBE": [9.8, 10.0, 10.2], "range": [1.6, 1.4, 1.1], "range_without_RPBE": [0.5, 0.5, 0.3]}}}, "in_rev-vdW-DF2": {"apart": {"BF*": "B to 3 Ir", "H*": "H to 1 Ir", "B*": "B to 3 Ir", "HF*": "no bond to the slab"}, "along_the_path": {"before": {"eV_against_the_top_on_the_structures_mesh": -2.23, "parting_B1–F2_Å": 1.32, "forming_F2–H3_Å": 2.56, "bonded": "B to 3 Ir; H to 1 Ir"}, "top": {"eV_against_the_top_on_the_structures_mesh": 0.0, "parting_B1–F2_Å": 1.7, "forming_F2–H3_Å": 1.0, "bonded": "B to 3 Ir"}, "after": {"eV_against_the_top_on_the_structures_mesh": 0.0, "parting_B1–F2_Å": 1.95, "forming_F2–H3_Å": 0.95, "bonded": "B to 3 Ir"}}, "at_the_top": {"bonds_to_the_slab_Å": {"B1–Ir(s)": [2.04, 2.04, 2.06]}, "own_bonds_Å": {"B1–F2": 1.7, "F2–H3": 1.0}, "bader_charge_e": 0.56, "bader_charges_e": {"B1": 0.65, "F2": -0.74, "H3": 0.65}, "work_function_eV": {"clean": 5.75, "with_it": 5.41}, "d_band_centre_of_the_bonded_atoms_when_clean_eV": -2.13, "largest_move_of_a_slab_atom_Å": 0.12, "wavenumbers_cm-1": "151i 90 134 408 440 521 552 666 2682", "structure_Å": "B1 0.00 0.00 1.27; F2 -0.47 -0.27 2.88; H3 -1.26 -0.72 2.47; Ir(s) -1.46 -0.82 0.07; Ir(s) 1.43 -0.83 0.07; Ir(s) -0.02 1.66 0.07"}}, "run_times": ["a search for a fragment's poses with the learned potential PET-MAD (98 atoms): 171 s on 16 vCPUs (AMD EPYC).", "a search for a step's saddles with the learned potential PET-MAD (99 atoms): 1,790 s on 16 vCPUs (AMD EPYC).", "rev-vdW-DF2 search for a saddle and its ends in our DFT code, with the learned potential PET-MAD choosing the steps (99 atoms): 7,909 s on 16 vCPUs (Intel Xeon).", "rev-vdW-DF2 relaxation of a slab in our DFT code (96 atoms): 58 s on 16 vCPUs (AMD EPYC).", "rev-vdW-DF2 single point on a slab in our DFT code, with a search for lower electronic states, 3 runs (96 to 99 atoms): 37 to 1,205 s each on 16 vCPUs (AMD EPYC).", "r²SCAN+rVV10 single point on a slab in our DFT code, with a search for lower electronic states, 2 runs (96 to 99 atoms): 276 to 320 s each on 16 vCPUs (AMD EPYC).", "optB88-vdW single point on a slab in our DFT code, with a search for lower electronic states, 2 runs (96 to 99 atoms): 70 to 153 s each on 16 vCPUs (AMD EPYC, Intel Xeon).", "RPBE single point on a slab in our DFT code, with a search for lower electronic states, 2 runs (96 to 99 atoms): 52 to 56 s each on 16 vCPUs (AMD EPYC).", "searches for saddles and their ends with a learned potential, and not DFT (99 atoms): 32 s on one shared H100.", "rev-vdW-DF2 force constants of an adsorbate by finite differences in our DFT code (99 atoms): 1,361 s on 16 vCPUs (Intel Xeon)."]}